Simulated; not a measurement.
{"formula": "EuGdCuO4", "space_group": "I4mm", "property": "refractive index and optical absorption", "method": {"name": "r²SCAN by independent particles, moved to HSE06's gap, without excitons, local fields, phonons or spin–orbit coupling", "program": "dft", "known_error": "We have no test on magnets, and in our tests on 54 other crystals with direct gaps over 1.2 eV, it missed the refractive index measured below the gap by 3% on average."}, "notes": ["Spin–orbit coupling, which is left out, splits a partly filled f shell, and may change the gap and this spectrum markedly.", "HSE06 can hold up moments and open a false gap in a compound of more than divalent copper that is really a metal.", "The onsets share the error of HSE06's gap. In our tests on 44 magnetic insulators of 3d metals, HSE06 missed the measured gap, mostly an edge of absorption, by 0.7 eV on average, and was usually too wide.", "The remaining notes are on the crystal's structure and ground state.", "r²SCAN puts Eu's filled 4f levels too high, which narrows the gap of a compound of divalent Eu or closes it, and its volume can be 5% too small. It also binds trivalent Eu too weakly, by about 0.6 eV for each Eu atom beyond its usual error, in our test against measurement. r²SCAN binds monovalent Cu in oxides too weakly against divalent Cu and the metal, by about 0.1 eV for each Cu atom in our test against measurement. So it makes Cu₂O unstable against CuO and Cu, though the real one is stable.", "Beside the open 4f shell of trivalent Ce, Eu or Yb, the gap in r²SCAN usually opens at the 4f levels, and was 4 to 8 times too narrow in our tests on five oxides.", "r²SCAN can choose the wrong magnetic order, or give one to a crystal that really has none."], "caution": "Some of these results are doubtful; see the notes after them.", "values": {"refractive_index_at_long_wavelengths": 2.27, "electronic_permittivity": 5.17, "refractive_index_at_589_nm": 2.41, "refractive_index_at_589_nm_by_polarisation": {"across c": 2.56, "along c": 2.07}, "birefringence_at_long_wavelengths": 0.377, "birefringence_at_589_nm": 0.497, "abbe_number": null, "onset_of_direct_absorption_at_1_per_μm_eV": 3.08, "onset_above_band_gap_eV": 0.59, "onset_of_direct_absorption_at_10_per_μm_eV": 3.55, "direct_absorption_at_589_nm_per_μm": 0, "efficiency_of_an_ideal_solar_cell_0.5_μm_thick_by_direct_absorption_percent": 3.1}, "structure": {"cell": {"a": 3.883, "c": 11.899}, "sites": [["Eu", "2a", 0, 0, 0], ["Gd", "2a", 0, 0, 0.2986], ["Cu", "2a", 0, 0, 0.6481], ["O", "4b", 0, 0.5, 0.1471], ["O", "4b", 0, 0.5, 0.3965]], "relaxed_in": "r²SCAN", "starting_structure": "a calculated one, made by putting other elements into a structure from the Materials Project or the Crystallography Open Database and relaxing it with the learned potential PET-OMat"}, "ground_state": {"method": "r²SCAN", "program": "dft", "energy_above_hull_meV_per_atom": 1, "magnetic_order": "antiferromagnetic"}, "notes_on_the_results": {"notes": ["Every transition is moved up by 2.39 eV, which makes the least direct gap 2.98 eV, as in HSE06. The band gap in HSE06 is 2.49 eV, and without phonons nothing is absorbed between the two.", "The transition across r²SCAN's least direct gap is forbidden or nearly so: its Kane energy 2|p|²/m is under 0.01 eV. No transition at that point up to 3.0 eV higher has a mean Kane energy of 1 eV.", "Some polarisation reaches 1 per μm at 3.02 eV, and at 3.13 eV all of them do, a spread of 0.11 eV. By axis, it is first reached at 3.08 eV across c and 3.07 eV along c.", "Up to 10 eV, the mean ε₂, smoothed by 0.1 eV, has a peak of 12 at 3.8 eV.", "The mean index rises by 0.1354 from 656 to 486 nm, for an Abbe number of 10.4, which doesn't count, since with phonons the crystal would absorb some of that light across its indirect gap.", "Sunlight (AM1.5G) offers 6.3 mA/cm² above the band gap of 2.49 eV, of which a film 500 nm thick on a mirror, with no reflection at its front, absorbs 1.6 by direct transitions. With only the radiative loss of a perfect absorber with that gap, a film's efficiency would be 3.1%. With so indirect a gap a real film also absorbs with a phonon's help, as silicon does, and could be far more efficient. That is as uncertain as the absorption near the edge.", "The shift exceeds the gap that it corrects, so the strength of the absorption near the edge is uncertain. Where that absorption is strong, the index is uncertain too, even at long wavelengths. In a magnet one shift for all transitions is crude, and those within an ion's own shell, which colour many such crystals, are missing. r²SCAN misplaces the f levels of Eu and Gd, so the transitions from or to them are unreliable.", "The order of its spins splits polarisations that the given structure makes alike, so the spread of the onsets is unsure, and the birefringence may owe something to that order.", "The remaining notes are on the crystal's structure and ground state.", "Its Eu has a moment of about 6 μB, which marks it as trivalent, or nearly so. The real trivalent ion has no moment in its ground state, since its orbital moment, which is left out here, cancels its spin. r²SCAN also puts its one empty majority-spin 4f level at or just above the Fermi level, which closes any real gap or makes it far too narrow."]}, "run_times": {"this_property": ["HSE06 single point with band energies (14 atoms, 36 k-points, bands at 7 k-points, spin-polarised): 56 s on 16 vCPUs (Intel Xeon).", "r²SCAN single point with independent-particle optics (14 atoms, 600 k-points, 300-point k-mesh for the optics, 167 bands, k·p interpolation between the k-points, spin-polarised): 4.5 min on 16 vCPUs (Intel Xeon).", "r²SCAN single point with independent-particle optics (14 atoms, 600 k-points, 1 k-point for the optics, 67 empty bands, spin-polarised): 4.8 min on 32 vCPUs (Intel Xeon).", "Together these used 4.0 vCPU-hours."]}}